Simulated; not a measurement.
{"formula": "Ce6Ni6P17", "space_group": "I-43m", "property": "a calculation that gave no result", "of": {"calculation": "small strains"}, "method": {"name": "small strains, for the crystal as relaxed in r²SCAN", "program": "The DFT code for the ground state"}, "notes": ["The remaining notes are on the crystal's structure and ground state.", "r²SCAN leaves the 4f electron of trivalent Ce at the Fermi level, which can make an insulator a metal. A partly filled 4f shell has several states in r²SCAN, and a calculation can end in one that is up to 0.1 eV per atom above the lowest.", "r²SCAN can give a metal moments that are too large, or that the real one lacks, and can choose the wrong order."], "caution": "The crystal's structure or ground state is in some doubt; see the notes after the results.", "structure": {"cell": {"a": 10.101}, "sites": [["Ce", "12e", 0.2896, 0, 0], ["Ni", "12d", 0.25, 0.5, 0], ["P", "2a", 0, 0, 0], ["P", "8c", 0.213, 0.213, 0.213], ["P", "24g", 0.2001, 0.2001, 0.4323]], "relaxed_in": "r²SCAN", "starting_structure": "a calculated one from the Materials Project"}, "ground_state": {"method": "r²SCAN", "program": "dft", "energy_above_hull_meV_per_atom": 3, "magnetic_order": "ferrimagnetic", "kind_of_order_is_decided_in_this_method": false}, "notes_on_the_results": {"notes": ["A strained cell's electrons did not reach self-consistency.", "The remaining notes are on the crystal's structure and ground state.", "The magnetic order is undecided, since the lowest states are too close to rank with confidence."]}, "run_times": {"this_calculation": ["r²SCAN relaxation in a fixed cell for the elastic constants, with its SCF unconverged, 10 runs (29 atoms, 6×6×6 k-mesh, spin-polarised): 16 to 85 min each on 16 vCPUs (AMD EPYC), summing to 6.6 h.", "r²SCAN relaxation in a fixed cell for the elastic constants, 5 runs (29 atoms, 6×6×6 k-mesh, spin-polarised): from 37 min (5 steps) to 65 min (8 steps) on 16 vCPUs (AMD EPYC), summing to 4.0 h.", "Together these used 170 vCPU-hours."]}}